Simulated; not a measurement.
{"formula": "ZnSb", "space_group": "Imm2", "property": "relaxed structure and formation energy", "method": {"name": "r²SCAN+rVV10", "program": "dft"}, "notes": ["A learned potential took the relaxation's first steps, and DFT finished it. No distortion of lower symmetry was looked for, except any that an order of spins or orbitals brings, so the crystal may be unstable against one.", "The values with spin–orbit coupling rest on a further run, with no atom moved. All the others leave it out.", "The hull is built from a list of measured and predicted phases of these elements, in the same method. Most of those were relaxed by a learned potential and then loosely by DFT, which in a few left the potential's cell as it was.", "The states at the Fermi level are averaged over about 0.1 eV.", "The formation energy is relative to hcp Zn and rhombohedral Sb."], "structure": {"cell": {"a": 3.196, "b": 4.476, "c": 7.091}, "sites": [["Zn", "2a", 0, 0, 0], ["Sb", "2b", 0, 0.5, 0.189]], "relaxed_in": "r²SCAN+rVV10", "before_relaxation": {"source": "a calculated one from the Alexandria database", "space_group": "Imm2", "cell": {"a": 3.223, "b": 4.555, "c": 7.239}, "sites": [["Zn", "2a", 0, 0, 0], ["Sb", "2b", 0, 0.5, 0.1872]]}}, "values": {"formation_energy_eV_per_atom": -0.016, "energy_above_hull_meV_per_atom": 39, "cohesive_energy_eV_per_atom": 2.26, "band_gap_eV": 0.0, "states_at_fermi_level_per_eV_per_atom": 0.25, "unenhanced_sommerfeld_coefficient_mJ_per_K2_per_mol_of_atoms": 0.59, "density_g_per_cm3": 6.13, "volume_Å3_per_atom": 25.36, "magnetic_order": "none", "formation_energy_with_spin_orbit_eV_per_atom": -0.017, "band_gap_with_spin_orbit_eV": 0.0, "states_at_fermi_level_with_spin_orbit_per_eV_per_atom": 0.24, "dimensions_of_bonding": 3, "is_polar": true, "nearest_neighbours_Å": {"Zn–Sb": 2.61}, "neighbours": {"Zn": "4 Sb (2 at 2.61 and 2 at 2.72 Å) and 2 Zn at 3.20 Å", "Sb": "4 Zn (2 at 2.61 and 2 at 2.72 Å) and 2 Sb at 3.20 Å"}, "lowest_mixture_of_other_formulas": [{"formula": "ZnSb2", "space_group": "P2_1/c", "share_of_atoms": 0.75, "formation_energy_eV_per_atom": -0.056, "structure_is_by_analogy": true}, {"formula": "Zn", "share_of_atoms": 0.25}], "energy_above_that_mixture_meV_per_atom": 26}, "measured": ["Measured on ZnSb (Pbca): band gap 0.56 eV (298 K, from conductivity slope or optical absorption edge, not stated which).", "Measured on ZnSb (Pbca): band gap 0.5 eV (298 K).", "Measured on ZnSb (Pbca): density 6.33 g/cm³ (300 K).", "Measured on ZnSb (orthorhombic, Pbca): density 6.33 g/cm³ (298 K).", "Measured on ZnSb (Pbca): formation enthalpy -14.6 kJ/mol.", "Measured on ZnSb (Pbca): formation enthalpy -3.6 kcal/mol (298 K).", "Measured on ZnSb (orthorhombic Pbca): formation enthalpy -14 kJ/mol.", "Measured on ZnSb (Pbca): volume 24.41 Å³/atom (diffraction)."], "notes_on_the_results": {"notes": ["The crystal lies 39 meV per atom above another structure of this formula, a measured one (COD 9008882) in space group Pbca. That structure has a formation energy of −0.055 eV per atom and 24.1 Å³ per atom, and is listed with 16 atoms in its primitive cell. On its own mesh of k-points, that structure's gap is 0.6 eV in r²SCAN+rVV10 (a full calculation, which looks between those k-points, may find it up to 1 eV narrower, or closed).", "No lower state came from starting with parallel spins."], "on_the_method": {"known_error": "On compounds with a large volume per atom in our tests, it missed measured formation enthalpies by 0.06 eV per atom and volumes by 1.7% on average. Its competing phases and elements may have used any of our builds. Put on one zero, their energies agreed within 0.13 meV per atom in nine of ten, but about one magnetic run in fifty ended in another state."}}, "run_times": {"relaxation_and_ground_state": ["The learned potential PET-MAD, first guess at the structure, which DFT may not use (2 atoms): 10 s on 4 vCPUs (AMD EPYC).", "r²SCAN+rVV10 single point, 4 runs (2 atoms): from 5 s (192 k-points, spin-polarised) to 12 s (1,080 k-points, spin-polarised, light settings) on 4 vCPUs, summing to 33 s.", "r²SCAN+rVV10 relaxation, 2 runs (2 atoms, 5 steps): 5 s (1,944 k-points) and 11 s (4,608 k-points) on 16 vCPUs (Intel Xeon).", "r²SCAN+rVV10 single point with band energies (2 atoms, 864 k-points, bands at 656 k-points): 8 s on 4 vCPUs (AMD EPYC).", "r²SCAN+rVV10 single point with density of states (2 atoms, 3,072 k-points): 21 s on 4 vCPUs (Intel Xeon).", "r²SCAN+rVV10+SOC single point with density of states (2 atoms, 3,072 k-points): 15 s on 16 vCPUs (Intel Xeon).", "Together these used 13 vCPU-minutes."]}}